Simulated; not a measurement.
{"formula": "BaGeSi3O9", "space_group": "P-6c2", "property": "relaxed structure and formation energy", "method": {"name": "r²SCAN", "program": "dft", "known_error": "On oxides and halides in our tests, it missed measured formation enthalpies by 0.07 eV per atom and volumes by 1% on average. Its competing phases and elements may have used one too. Put on one zero, their energies agreed within 0.13 meV per atom in nine of ten, but about one magnetic run in fifty ended in another state."}, "notes": ["A learned potential took the relaxation's first steps, and DFT finished it. No distortion of lower symmetry was looked for, except any that an order of spins or orbitals brings, so the crystal may be unstable against one.", "The hull is built from a list of measured and predicted phases of these elements, in the same method. Most of those were relaxed by a learned potential and then loosely by DFT, which in a few left the potential's cell as it was.", "A label such as O1 counts that element's sites, in the structure's order.", "Our list of phases has no other structure of this formula, so none was compared.", "The gap in r²SCAN is typically 20 to 30% too narrow, by our tests."], "values": {"formation_energy_eV_per_atom": -2.873, "energy_above_hull_meV_per_atom": 0, "cohesive_energy_eV_per_atom": 6.12, "band_gap_eV": 4.84, "gap_is_direct": false, "least_direct_gap_eV": 5.05, "density_g_per_cm3": 4.03, "volume_Å3_per_atom": 12.89, "magnetic_order": "none", "dimensions_of_bonding": 3, "is_polar": false, "nearest_neighbours_Å": {"Si–O": 1.61, "Ge–O": 1.87, "Ba–O": 2.76}, "neighbours": {"Ba": "12 O (6 at 2.76 and 6 at 3.36 Å)", "Ge": "6 O at 1.87 Å [GeO₆ octahedron]", "Si": "4 O (2 at 1.61, 1 at 1.64 and 1 at 1.65 Å) [SiO₄ tetrahedron, angles 104 to 113°]", "O1": "2 Si at 1.64 and 1.65 Å (132° apart) and 2 Ba at 3.36 Å", "O2": "1 Si at 1.61 Å, 1 Ge at 1.87 Å (Si–O–Ge 136°) and 1 Ba at 2.76 Å"}, "shortest_distances_of_other_pairs_Å": {"Si–Si": 3.01, "Ge–Si": 3.23, "Ba–Si": 3.74, "Ba–Ge": 3.81}, "lowest_mixture_of_other_formulas": [{"formula": "BaSi2O5", "space_group": "Pnma", "share_of_atoms": 0.429, "formation_energy_eV_per_atom": -3.175, "structure_is_from": "the Materials Project"}, {"formula": "SiO2", "space_group": "P3_221", "share_of_atoms": 0.321, "formation_energy_eV_per_atom": -3.021, "structure_is_from": "the Materials Project"}, {"formula": "BaGe4O9", "space_group": "P321", "share_of_atoms": 0.25, "formation_energy_eV_per_atom": -2.097, "structure_is_from": "the Materials Project"}], "energy_above_that_mixture_meV_per_atom": -17}, "structure": {"cell": {"a": 6.599, "c": 9.572}, "sites": [["Ba", "2a", 0, 0, 0], ["Ge", "2c", "1/3", "2/3", 0], ["Si", "6k", 0.4529, 0.039, 0.25], ["O", "6k", 0.4075, 0.2635, 0.25], ["O", "12l", 0.1013, 0.4281, 0.1097]], "relaxed_in": "r²SCAN", "before_relaxation": {"source": "a calculated one from the Materials Cloud three-dimensional crystals database, as copied in the data set Massive Atomic Diversity", "space_group": "P-6c2", "cell": {"a": 6.597, "c": 9.616}, "sites": [["Ba", "2a", 0, 0, 0], ["Ge", "2c", "1/3", "2/3", 0], ["Si", "6k", 0.452, 0.0381, 0.25], ["O", "6k", 0.4054, 0.2632, 0.25], ["O", "12l", 0.1014, 0.4254, 0.1091]]}}, "notes_on_the_results": {"notes": ["Through its 12 O, Ba shares faces with 2 Ba, edges with 3 Ge and 6 Si, and corners with 6 Si. Through its 6 O, Ge shares edges with 3 Ba, and corners with 6 Si. Through its 4 O, Si shares edges with 2 Ba, and corners with 2 Ba, 2 Ge and 2 Si (Si–O–Si 132°).", "The formation energy is relative to bcc Ba, diamond Ge, diamond Si and O₂ molecules.", "The relaxed crystal is itself among the listed phases, one built by analogy with a form of BaSnSi₃O₉.", "No moments survive from a start with parallel spins.", "The band gap is indirect, from M to Γ. The least direct gap lies at Γ."]}, "run_times": {"relaxation_and_ground_state": ["The learned potential PET-MAD, first guess at the structure, which DFT may not use (28 atoms): 14 s on 4 vCPUs (AMD EPYC).", "r²SCAN single point, 2 runs (28 atoms): 25 s (144 k-points) and 26 s (48 k-points, spin-polarised) on 4 vCPUs (AMD EPYC).", "r²SCAN relaxation (28 atoms, 48 k-points, 5 steps): 9 s on 16 vCPUs (AMD EPYC).", "r²SCAN single point with band energies, 2 runs (28 atoms, 48 k-points): 12 s (bands at 19 k-points) and 25 s (bands at 48 k-points) on 16 vCPUs (AMD EPYC).", "Together these used 17 vCPU-minutes."]}}